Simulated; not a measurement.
{"formula": "Cs5NaCl6", "space_group": "C2/m", "property": "electric field gradients and quadrupole couplings", "method": {"name": "r²SCAN+rVV10", "program": "dft", "known_error": "In our tests on 74 crystals, 83 quadrupole couplings of various elements lay typically 10% from the measured ones, and within 25% four times in five, though small ones can be far off."}, "notes": ["The gradients are for atoms at rest. Vzz is the tensor's principal value of largest size. A coupling is the size of eQVzz/h, for the isotope's tabulated quadrupole moment Q (Stone, IAEA, INDC(NDS)-0833, 2021). A site's number counts its element's sites in the structure's order.", "The remaining notes are on the crystal's structure and ground state.", "The gap of a halide in r²SCAN+rVV10 is typically 25 to 35% too narrow, by our tests."], "values": {"sites": {"Cs1": {"Vzz_1e21_V_per_m2": -10.2, "asymmetry": 0.3, "isotope": "133Cs", "quadrupole_coupling_size_MHz": 0.842, "highest_NQR_line_MHz": 0.179}, "Cs2": {"Vzz_1e21_V_per_m2": -4.69, "asymmetry": 0.67, "isotope": "133Cs", "quadrupole_coupling_size_MHz": 0.389, "highest_NQR_line_MHz": 0.079}, "Cs3": {"Vzz_1e21_V_per_m2": 5.9, "asymmetry": 0.17, "isotope": "133Cs", "quadrupole_coupling_size_MHz": 0.489, "highest_NQR_line_MHz": 0.104}, "Na": {"Vzz_1e21_V_per_m2": 0.168, "asymmetry": 0.14, "isotope": "23Na", "quadrupole_coupling_size_MHz": 0.422, "highest_NQR_line_MHz": 0.212}, "Cl1": {"Vzz_1e21_V_per_m2": 1.75, "asymmetry": 0.39, "Vzz_axis": "towards a neighbouring Na", "isotope": "35Cl", "quadrupole_coupling_size_MHz": 3.47, "highest_NQR_line_MHz": 1.78}, "Cl2": {"Vzz_1e21_V_per_m2": 1.88, "asymmetry": 0.22, "Vzz_axis": "towards a neighbouring Na", "isotope": "35Cl", "quadrupole_coupling_size_MHz": 3.71, "highest_NQR_line_MHz": 1.87}}}, "structure": {"cell": {"a": 8.273, "b": 14.195, "c": 8.169, "beta": 109.69}, "sites": [["Cs", "2a", 0, 0, 0], ["Cs", "4g", 0, 0.324, 0], ["Cs", "4h", 0, 0.1639, 0.5], ["Na", "2d", 0, 0.5, 0.5], ["Cl", "4i", 0.2819, 0, 0.7379], ["Cl", "8j", 0.2219, 0.3517, 0.7247]], "relaxed_in": "r²SCAN+rVV10", "starting_structure": "a calculated one from the Alexandria database"}, "ground_state": {"method": "r²SCAN+rVV10", "program": "dft", "energy_above_hull_meV_per_atom": 73, "magnetic_order": "none"}, "notes_on_the_results": {"notes": ["By Löwdin's projections, Cl1's p orbital along the axis of Vzz holds 1.86 electrons, and the two across it 1.83 each on average; Cl2's p orbital along the axis of Vzz holds 1.86 electrons, and the two across it 1.84 each on average. These counts move charge from anions to cations, so they compare only between sites with like neighbours, and to about 0.03 electron. In our tests an imbalance of under 0.2 electron followed the gradient poorly."]}, "run_times": {"this_property": ["r²SCAN+rVV10 single point with electric field gradients (12 atoms, 100 k-points): 14 s on 16 vCPUs (Intel Xeon).", "r²SCAN+rVV10 single point (12 atoms, 100 k-points): 7 s on 16 vCPUs (AMD EPYC).", "Together these used 5.6 vCPU-minutes."]}}